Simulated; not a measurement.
{"formula": "HfVAl2", "space_group": "P4/mmm", "property": "plasma frequency and Fermi velocity", "method": {"name": "r²SCAN", "program": "The DFT code and BoltzTraP2 26.3.1", "known_error": "In our tests on 28 metals, its plasma frequencies missed the measured ones by 13% in the median and were mostly too high, most of all in the magnets Fe and FeSn, at 1.7 and 2.6 times the measured."}, "notes": ["BoltzTraP2 interpolated the bands from 369 irreducible k-points. The sums over the Fermi surface are at 300 K, without spin–orbit coupling. The plasma frequency is Drude's, unscreened. All electrons are taken to have one mean free path λ, which isn't calculated. Correlations that make electrons heavier are left out.", "These are the figures of the magnetic order that is given, and can change much with that order.", "The remaining notes are on the crystal's structure and ground state.", "r²SCAN can give a metal moments that are too large, or that the real one lacks, and can choose the wrong order."], "structure": {"cell": {"a": 4.028, "c": 4.104}, "sites": [["Hf", "1a", 0, 0, 0], ["V", "1c", 0.5, 0.5, 0], ["Al", "2e", 0, 0.5, 0.5]], "relaxed_in": "r²SCAN", "starting_structure": "a calculated one from the Alexandria database"}, "values": {"plasma_frequency_eV": 3.51, "rms_fermi_velocity_1e5_m_per_s": 4.3, "resistivity_times_mean_free_path_1e-16_ohm_m2": 18.5, "lowest_plasma_frequency_eV": 3.27, "highest_plasma_frequency_eV": 3.93, "resistivity_times_mean_free_path_along_best_axis_1e-16_ohm_m2": 16.7, "resistivity_times_mean_free_path_along_worst_axis_1e-16_ohm_m2": 19.5}, "ground_state": {"method": "r²SCAN", "program": "dft", "energy_above_hull_meV_per_atom": 114, "magnetic_order": "antiferromagnetic"}, "notes_on_the_results": {"notes": ["The plasma frequency is 3.27 eV in the ab plane and 3.93 along c, with a root mean square of 3.51. On their own k-mesh, these sums have 0.42 states per eV and atom at the Fermi level.", "The resistivity times λ is 19.5 × 10⁻¹⁶ Ω m² in the ab plane and 16.7 along c, with a harmonic mean of 18.5."]}, "run_times": {"this_property": ["r²SCAN single point with band energies, 5 runs (8 atoms, 648 k-points, spin-polarised): from 7 s (bands at 160 k-points) to 36 s (bands at 320 k-points) on 16 vCPUs, summing to 79 s.", "BoltzTraP2, band interpolation and Boltzmann transport, 3 runs (8 atoms, 12 bands): from 5 s (65 irreducible k-points) to 8 s (369 irreducible k-points) on 4 vCPUs (AMD EPYC), summing to 19 s.", "Together these used 22 vCPU-minutes."]}}